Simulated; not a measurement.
{"formula": "BaCa2Ag", "space_group": "Immm", "property": "electric field gradients and quadrupole couplings", "method": {"name": "r²SCAN", "program": "dft", "known_error": "In our tests on 74 crystals, 83 quadrupole couplings of various elements lay typically 10% from the measured ones, and within 25% four times in five, though small ones can be far off."}, "notes": ["The gradients are for atoms at rest. Vzz is the tensor's principal value of largest size. A coupling is the size of eQVzz/h, for the isotope's tabulated quadrupole moment Q (Stone, IAEA, INDC(NDS)-0833, 2021)."], "caution": "Some of these results are doubtful; see the notes after them.", "values": {"sites": {"Ba": {"Vzz_1e21_V_per_m2": -5.94, "asymmetry": 0.87, "Vzz_axis": "along b", "isotope": "137Ba", "quadrupole_coupling_size_MHz": 33.9, "highest_NQR_line_MHz": 19.0}, "Ca": {"Vzz_1e21_V_per_m2": 1.51, "asymmetry": 0.35, "isotope": "43Ca", "quadrupole_coupling_size_MHz": 1.49, "highest_NQR_line_MHz": 0.316}, "Ag": {"Vzz_1e21_V_per_m2": -2.19, "asymmetry": 0.03}}}, "structure": {"cell": {"a": 3.885, "b": 6.168, "c": 12.882}, "sites": [["Ba", "2a", 0, 0, 0], ["Ca", "4j", 0.5, 0, 0.3096], ["Ag", "2c", 0.5, 0.5, 0]], "relaxed_in": "r²SCAN", "starting_structure": "a calculated one from the Alexandria database"}, "ground_state": {"method": "r²SCAN", "program": "dft", "energy_above_hull_meV_per_atom": 62, "magnetic_order": "none"}, "notes_on_the_results": {"notes": ["At Ca and Ag, a coarser mesh of k-points may change the gradient by up to a quarter, or by 0.04 × 10²¹ V/m² where it is small.", "Where the asymmetry is near 1, Vzz's sign and axis say little.", "The remaining notes are on the crystal's structure and ground state.", "Another structure of this formula, one from Alexandria in space group Cmcm, lies 28 meV per atom below the crystal."]}, "run_times": {"this_property": ["r²SCAN single point with electric field gradients, 2 runs (4 atoms): 19 s (3,000 k-points) and 41 s (6,480 k-points) on 16 vCPUs (Intel Xeon)."]}}